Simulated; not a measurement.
{"formula": "SiP", "space_group": "Cmc2_1", "property": "point defect", "of": {"defect": "P vacancy", "site": ["P", "4a", 0, 0.1138, 0.3521]}, "method": {"name": "DD-RSH-CAM supercell at one k-point, with the atoms held where r²SCAN+rVV10 left them after a search in PBEsol, and corrected for its size", "program": "VASP 6.6.1, with our DFT code for the band gap and the permittivities, and pydefect 0.10.1 for the correction"}, "notes": ["VASP then ran DD-RSH-CAM on four of the defect's structures and on the perfect cell, with the atoms held. Those are the states that were stable in r²SCAN or might become so, and the hybrid hasn't tested any other charge. The valence-band top is the perfect cell's highest level, moved by r²SCAN's step from its k-point to the true top, and the gap of 2.0 eV is DD-RSH-CAM's by our DFT code. DD-RSH-CAM's share of exact exchange falls from 100% at short range to 12% at long range, which is the inverse of the crystal's electronic permittivity, and is half way between at 0.4 Å.", "The remaining notes are on the crystal's structure and ground state.", "The gap in r²SCAN+rVV10 is typically 20 to 30% too narrow, by our tests."], "structure": {"cell": {"a": 3.518, "b": 20.508, "c": 13.829}, "sites": [["Si", "4a", 0, 0.0599, 0], ["Si", "4a", 0, 0.1707, 0.0416], ["Si", "4a", 0, 0.202, 0.6129], ["Si", "4a", 0, 0.205, 0.4438], ["Si", "4a", 0, 0.4326, 0.9288], ["Si", "4a", 0, 0.4356, 0.0981], ["P", "4a", 0, 0.0004, 0.6401], ["P", "4a", 0, 0.1138, 0.3521], ["P", "4a", 0, 0.2311, 0.9018], ["P", "4a", 0, 0.3106, 0.6423], ["P", "4a", 0, 0.3444, 0.1897], ["P", "4a", 0, 0.4589, 0.3993]], "relaxed_in": "r²SCAN+rVV10", "starting_structure": "a measured one from the Crystallography Open Database"}, "values": {"host_band_gap_eV": 1.97, "stable_charges": [1, 0, -1], "transition_levels": [{"charges": "+1/0", "above_valence_band_eV": 0.33, "below_conduction_band_eV": 1.63}, {"charges": "0/-1", "above_valence_band_eV": 0.75, "below_conduction_band_eV": 1.21}]}, "ground_state": {"method": "r²SCAN+rVV10", "program": "our DFT code", "energy_above_hull_meV_per_atom": 0, "magnetic_order": "none"}, "notes_on_the_results": {"notes": ["Charges from +3 to −3 were calculated, in a supercell of 72 atoms whose images lie 10.6 Å apart. There, at one mean-value k-point, away from Γ, VASP relaxed 22 defect structures with PBEsol, and then, with r²SCAN+rVV10, the best at each charge that the defect held. A relaxation stops, often at its first step in the second functional, once it is predicted to gain under 4 meV more in the first or 8 meV in the second, and that gain is counted. One that runs out of steps may have up to 50 meV left. The size correction (after Kumagai and Oba) uses a static permittivity of 6.8 to 10.8 by axis. Of three sites it is on the one that is lowest at a charge of +1, by 0.01 and 0.23 eV in PBEsol. Its other charges were started only there, and on another site its levels may differ. Of the six sites that P has, only three were calculated.", "As the Fermi level rises through the gap, the defect's charge goes from +1 to 0, then −1. (+1/0) lies 0.33 eV above the valence-band top and 1.63 eV below the conduction-band bottom. (0/−1) lies 0.75 eV above the valence-band top and 1.21 eV below the conduction-band bottom.", "Counting from the valence-band top, the study from r²SCAN+rVV10's energies, in HSE06's gap of 1.9 eV, has (+1/0) at 0.22 eV; (0/−1) at 0.73 eV. That puts (+1/0) 1.65 eV and (0/−1) 1.14 eV below HSE06's conduction-band bottom.", "At a charge of +1, its 3 nearest Si (at first 2.26 Å away) move by up to 0.5 Å outwards and 0.2 Å inwards, and two Si have formed a bond of 2.59 Å. At a charge of 0, with one unpaired electron and 61% of the atoms' spin on two Si and two P, its 3 nearest Si (at first 2.26 Å away) move by 0.1 to 0.5 Å inwards, and two Si have formed a bond of 2.61 Å. At a charge of −1, its 3 nearest Si (at first 2.26 Å away) move by 0.1 to 0.6 Å inwards, and 3 atoms have between them formed 2 Si–Si bonds of 2.51 Å."], "on_the_method": {"known_error": "This sort of defect wasn't checked systematically, but donors' levels deeper than 0.1 eV were 0.4 eV from measured ones on average, and anion vacancies' 0.2 eV."}}, "run_times": {"this_property": ["Our DFT code, r²SCAN DFPT permittivity and Born charges with their ground state (24 atoms, 40 k-points, further k-points of its own for the field's response): 90 s on 16 vCPUs (AMD EPYC).", "Our DFT code, RPA@r²SCAN dielectric matrix at one q-point with its ground state (24 atoms, 3 k-points, 2,081 empty bands, 150 eV screening cutoff): 4.1 min on 16 vCPUs (AMD EPYC).", "Our DFT code, DD-RSH-CAM single point (24 atoms, 40 k-points): 2.1 min on 32 vCPUs (AMD EPYC).", "Our DFT code, DD-RSH-CAM's screened stand-in single point with band energies (24 atoms, 40 k-points, bands at 5 k-points): 3.4 min on 32 vCPUs (AMD EPYC).", "Our DFT code, r²SCAN single point (24 atoms, 20 k-points): 20 s on 4 vCPUs (AMD EPYC).", "Our DFT code, r²SCAN single point (24 atoms, 135 k-points): 18 s on 16 vCPUs (AMD EPYC).", "Our DFT code, r²SCAN single point with band energies, 3 runs (24 atoms, 20 k-points): from 9 s (bands at 15 k-points) to 26 s (bands at 67 k-points) on 16 vCPUs (AMD EPYC), summing to 50 s.", "Our DFT code, HSE06 single point with band energies (24 atoms, 40 k-points, bands at 5 k-points): 3.5 min on 32 vCPUs (AMD EPYC).", "Our DFT code, r²SCAN single point with band energies (24 atoms, 81 k-points, bands at 4 k-points): 11 s on 16 vCPUs (AMD EPYC).", "Our DFT code, r²SCAN DFPT Γ-point phonons, permittivity and Born charges with their ground state (24 atoms, 40 k-points, further k-points of its own for the field's response): 2.0 min on 16 vCPUs (AMD EPYC).", "pydefect, finite-size charge corrections, 26 runs: 2 to 3 s each on 4 vCPUs (AMD EPYC), summing to 57 s.", "Its runs, timed or not, include those on the perfect crystal, and the semilocal search for the defect's structures."]}}